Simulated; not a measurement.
{"formula": "AgZnGa2", "space_group": "Pmna", "property": "Bader charges", "method": {"name": "r²SCAN, with Bader's analysis of the density", "program": "our DFT code", "known_error": "In our tests on over 100 crystals, our DFT code's and VASP's mean charges of an element differed by 0.01 e in the median, and by about 0.3 e at most, in perchlorates, where our DFT code's match a calculation with all the electrons."}, "notes": ["A Bader charge is not an oxidation state: in a salt it's usually smaller, and in an alloy it also counts how the atoms share the space.", "Our own script averages the atoms' charges, and gives any maximum of the density on a bond between two like atoms of a non-metal or metalloid to those atoms.", "Electrons between the atoms, as in an electride, count as an atom's unless the density has a maximum there."], "structure": {"cell": {"a": 9.06, "b": 4.586, "c": 3.292}, "sites": [["Ag", "2a", 0, 0, 0], ["Zn", "2c", 0.5, 0.5, 0], ["Ga", "4g", 0.25, 0.2544, 0.25]], "relaxed_in": "r²SCAN", "starting_structure": "a calculated one from the Alexandria database"}, "values": {"mean_charges_e": {"Ag": -0.29, "Zn": 0.17, "Ga": 0.06}, "mean_basin_volumes_Å3": {"Ag": 19.3, "Zn": 15.1, "Ga": 17.0}}, "ground_state": {"method": "r²SCAN", "program": "our DFT code", "energy_above_hull_meV_per_atom": 106, "magnetic_order": "none"}, "run_times": {"this_property": ["Our DFT code, r²SCAN single point with Bader charges (8 atoms, 640 k-points): 46 s on 4 vCPUs (Intel Xeon)."]}}